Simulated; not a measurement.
{"formula": "Tl2NpCl4F2", "space_group": "C2/m", "property": "relaxed structure and formation energy", "method": {"name": "r²SCAN+rVV10", "program": "dft", "known_error": "On compounds of Pa to Cm in our tests, with or without rVV10, it missed over 50 measured formation enthalpies by 0.07 to 0.08 eV per atom and 147 volumes by 2.2% on average."}, "notes": ["A learned potential took the relaxation's first steps, and DFT finished it. No distortion of lower symmetry was looked for, except any that an order of spins or orbitals brings, so the crystal may be unstable against one.", "The values with spin–orbit coupling rest on a further run, with no atom moved and the spins started along c. All the others leave it out. With Pa to Cm we haven't tested the coupling's effect on the formation energy against measurement, and it can differ much between functionals and between programs.", "The hull is built from a list of measured and predicted phases of these elements, in the same method. Most of those were relaxed by a learned potential and then loosely by DFT, which in a few left the potential's cell as it was.", "In our tests the cohesive energies of Th to Cm missed by up to 1 eV per atom.", "Without spin–orbit coupling, which lowers free atoms of Tl, Pb, Bi and Po, the cohesive energy is too high.", "The cohesive energy is relative to free atoms, and not to free molecules.", "The formation energy is relative to hcp Tl, α-Np, Cl₂ molecules and F₂ molecules.", "Our list of phases has no other structure of this formula, so none was compared.", "A partly filled 5f shell has several states in r²SCAN, and a calculation can end in one that is up to 0.1 eV per atom above the lowest, with another gap and another ranking of the magnetic orders.", "The moments on neptunium are the spins alone, without the orbital moment, which opposes the spin and is usually as large or larger. The real moments on neptunium, and their order, may be quite different, or they may vanish.", "Neptunium has no stable isotope, so this crystal is radioactive.", "With spin–orbit coupling a gap in r²SCAN+rVV10 is usually too narrow, so it needn't be nearer the real one than the gap without.", "r²SCAN+rVV10 can choose the wrong magnetic order, or give one to a crystal that really has none."], "caution": "Some of these results are doubtful; see the notes after them.", "values": {"formation_energy_eV_per_atom": -2.257, "energy_above_hull_meV_per_atom": 30, "cohesive_energy_eV_per_atom": 4.11, "band_gap_eV": 1.79, "gap_is_direct": true, "least_direct_gap_eV": 1.79, "density_g_per_cm3": 6.08, "volume_Å3_per_atom": 25.06, "magnetic_order": "ferromagnetic", "kind_of_order_is_decided_in_this_method": false, "net_moment_μB_per_formula_unit": 3.0, "formation_energy_with_spin_orbit_eV_per_atom": -2.213, "band_gap_with_spin_orbit_eV": 1.62, "dimensions_of_bonding": 0, "is_polar": false, "nearest_neighbours_Å": {"Np–F": 2.09, "Np–Cl": 2.65, "Tl–F": 2.79}, "neighbours": {"Tl": "1 F at 2.79 Å and 6 Cl (2 at 3.28, 2 at 3.29 and 2 at 3.39 Å) [2 more Cl at 3.54 Å]", "Np": "2 F at 2.09 Å (180° apart) and 4 Cl at 2.65 Å [NpF₂Cl₄ octahedron]", "Cl": "1 Np at 2.65 Å and 3 Tl (1 at 3.28, 1 at 3.29 and 1 at 3.39 Å)", "F": "1 Np at 2.09 Å and 1 Tl at 2.79 Å"}, "lowest_mixture_of_other_formulas": [{"formula": "Tl2NpCl6", "space_group": "P2_1/c", "share_of_atoms": 0.538, "formation_energy_eV_per_atom": -1.813, "structure_is_from": "Alexandria"}, {"formula": "TlNp3F13", "space_group": "Pmc2_1", "share_of_atoms": 0.291, "formation_energy_eV_per_atom": -3.794, "structure_is_by_analogy": true}, {"formula": "TlCl", "space_group": "Pm-3m", "share_of_atoms": 0.171, "formation_energy_eV_per_atom": -1.214, "structure_is_from": "the Materials Project"}], "energy_above_that_mixture_meV_per_atom": 30}, "structure": {"cell": {"a": 11.213, "b": 7.406, "c": 5.5, "beta": 99.08}, "sites": [["Tl", "4i", 0.3343, 0, 0.685], ["Np", "2a", 0, 0, 0], ["Cl", "8j", 0.1098, 0.2578, 0.7862], ["F", "4i", 0.1441, 0, 0.2915]], "relaxed_in": "r²SCAN+rVV10", "before_relaxation": {"source": "a calculated one from the Alexandria database", "space_group": "C2/m", "cell": {"a": 11.773, "b": 7.634, "c": 5.617, "beta": 97.43}, "sites": [["Tl", "4i", 0.3258, 0, 0.7001], ["Np", "2a", 0, 0, 0], ["Cl", "8j", 0.1096, 0.2529, 0.7942], ["F", "4i", 0.1331, 0, 0.2803]]}}, "notes_on_the_results": {"notes": ["Through its 6 Cl and 1 F, Tl shares edges with 6 Tl and 1 Np, and corners with 5 Np. Through its 4 Cl and 2 F, Np shares edges with 2 Tl, and corners with 10 Tl.", "The strongest bonds, judged by their lengths, form separate Tl₂NpCl₄F₂ groups, and the shortest contact between those is Tl–Cl at 3.28 Å.", "The magnetic order is undecided, since the lowest states are too close to rank with confidence.", "The gap depends on the order: in r²SCAN+rVV10 and on the same k-points, another state, with opposed spins and no net moment, has a gap that is 0.08 eV wider.", "The band gap is direct, at the zone-boundary point k = (0.5, 0.5, −0.5). Both edges of the gap belong to the majority spin. r²SCAN puts the filled 5f levels of neptunium too high and the empty ones too low, so the real gap may be much wider than r²SCAN's, as it was by 1.5 to 2 eV in our tests of three dioxides. Here k is in the reciprocal axes of the conventional cell."]}, "run_times": {"relaxation_and_ground_state": ["The learned potential PET-OMat, first guess at the structure, which DFT may not use (9 atoms): 6 s on 4 vCPUs (AMD EPYC).", "r²SCAN+rVV10 single point, 6 runs (9 atoms): from 28 s (50 k-points, spin-polarised, light settings) to 98 s (36 k-points, spin-polarised) on 4 vCPUs (Intel Xeon), summing to 6.9 min.", "r²SCAN+rVV10 single point, 6 runs (spin-polarised, light settings): from 21 s (18 atoms, 24 k-points) to 2.4 min (36 atoms, 12 k-points) on 16 vCPUs, summing to 6.8 min.", "r²SCAN+rVV10 relaxation, 5 runs (spin-polarised): from 2.0 min (9 atoms, 192 k-points, 2 steps) to 10 min (36 atoms, 64 k-points, 2 steps) on 16 vCPUs (Intel Xeon), summing to 20 min.", "r²SCAN+rVV10 single point with band energies, 2 runs (9 atoms, 256 k-points, spin-polarised): 62 s (bands at 7 k-points) and 95 s (bands at 96 k-points) on 16 vCPUs (Intel Xeon).", "r²SCAN+rVV10 single point with band energies (9 atoms, 30 k-points, bands at 14 k-points, spin-polarised): 1.8 min on 4 vCPUs (Intel Xeon).", "r²SCAN+rVV10+SOC single point with band energies, 2 runs (9 atoms, 30 k-points): 59 s (bands at 14 k-points) and 3.6 min (with a search for the band edges over many further k-points) on 16 vCPUs (Intel Xeon).", "Together these used 9.6 vCPU-hours."]}}